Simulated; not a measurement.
{"formula": "LiAgTcF6", "space_group": "P-31c", "property": "refractive index and optical absorption", "method": {"name": "r²SCAN by independent particles, moved to HSE06's gap, without excitons, local fields, phonons or spin–orbit coupling", "program": "dft", "known_error": "We have no test on magnets, and in our tests on 54 other crystals with direct gaps over 1.2 eV, it missed the refractive index measured below the gap by 3% on average."}, "notes": ["In a magnet one shift for all transitions is crude, and those within an ion's own shell, which colour many such crystals, are missing.", "The onsets share the error of HSE06's gap. In our one test on a magnet of a 4d or 5d metal HSE06's gap was about 2 eV wider than the measured one, and in 44 magnetic insulators of 3d metals it missed by 0.7 eV on average.", "Coordinates of k are in the reciprocal axes of the conventional cell.", "The remaining notes are on the crystal's structure and ground state.", "r²SCAN can choose the wrong magnetic order, or give one to a crystal that really has none."], "caution": "The crystal's structure or ground state is in some doubt; see the notes after the results.", "values": {"refractive_index_at_long_wavelengths": 1.62, "electronic_permittivity": 2.64, "refractive_index_at_589_nm": 1.65, "refractive_index_at_589_nm_by_polarisation": {"across c": 1.65, "along c": 1.66}, "birefringence_at_long_wavelengths": 0.0, "birefringence_at_589_nm": 0.005, "abbe_number": 28, "onset_of_direct_absorption_at_1_per_μm_eV": 3.96, "onset_above_band_gap_eV": 0.02, "onset_of_direct_absorption_at_10_per_μm_eV": 4.05, "direct_absorption_at_589_nm_per_μm": 0, "efficiency_of_an_ideal_solar_cell_0.5_μm_thick_by_direct_absorption_percent": 0.0}, "structure": {"cell": {"a": 5.236, "c": 10.434}, "sites": [["Li", "2c", "1/3", "2/3", 0.25], ["Ag", "2b", 0, 0, 0], ["Tc", "2d", "2/3", "1/3", 0.25], ["F", "12i", 0.0123, 0.3685, 0.6473]], "relaxed_in": "r²SCAN", "starting_structure": "a calculated one from the Alexandria database"}, "ground_state": {"method": "r²SCAN", "program": "dft", "energy_above_hull_meV_per_atom": 12, "magnetic_order": "antiferromagnetic", "kind_of_order_is_decided_in_this_method": false}, "notes_on_the_results": {"notes": ["Every transition is moved up by 1.51 eV, which makes the least direct gap 3.94 eV, as in HSE06. That is also its band gap, to within 0.02 eV.", "The transition across r²SCAN's least direct gap, at a point near k = (0.66, −0.33, 0.31), is weak: its Kane energy 2|p|²/m is 0.01 eV, as a mean over polarisations (0.02 across c and 0.00 along c). No transition at that point up to 3.0 eV higher has a mean Kane energy of 1 eV.", "The polarisations' onsets lie close together: their spread, from where one reaches 1 per μm to where all do, is 0.02 eV.", "Up to 11 eV, the mean ε₂, smoothed by 0.1 eV, has 6 peaks, of which the lowest in energy and the most prominent are 1.3 at 4.2 eV, 0.89 at 5.5 eV, 3.0 at 7.9 eV and 3.7 at 10.0 eV.", "The remaining notes are on the crystal's structure and ground state.", "The magnetic order is undecided, since the lowest states are too close to rank with confidence.", "The gap depends on the order: in r²SCAN and on the same k-points, another state, with a net moment of 3.0 μB per formula unit, has a gap that is 0.19 eV narrower.", "Without a U, the gap in r²SCAN of a compound with moments on an open d shell can be several times too narrow."]}, "run_times": {"this_property": ["HSE06 single point with band energies (18 atoms, 32 k-points, bands at 3 k-points, spin-polarised): 54 s on 16 vCPUs (AMD EPYC).", "r²SCAN single point with independent-particle optics (18 atoms, 196 k-points, 143 bands, k·p interpolation between the k-points, spin-polarised): 71 s on 16 vCPUs (Intel Xeon).", "r²SCAN single point with independent-particle optics (18 atoms, 196 k-points, 1 k-point for the optics, 36 empty bands, spin-polarised): 30 s on 16 vCPUs (AMD EPYC).", "Together these used 41 vCPU-minutes."]}}